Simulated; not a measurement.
{"material": "A monolayer of GeS, of SnS's type, at −2% biaxial strain", "series": ["A monolayer of GeS: the biaxial strain changes"], "method": "Plane-wave PAW DFT in VASP, with static nuclei and a dipole correction, for a free-standing layer. It's relaxed in r²SCAN+rVV10 at 600 eV and 10×10 k-points, and everything is relaxed again in each of r²SCAN, PBEsol and LDA. The strain is from each method's own relaxed lattice (positive is tensile), and is held. No larger cell was tried, so an antipolar or other form could lie lower. HSE06 gives single points on the r²SCAN+rVV10 structures, at 350 eV and 8×8 k-points. Levels are generalised Kohn–Sham ones, on the mesh and the lines of symmetry, or for HSE06 on its mesh and at the main method's edges and valleys. Spin–orbit coupling is left out unless it's named, and starts with spin were tried in r²SCAN+rVV10. The layer's type of structure is assumed, and it may never have been made in that form. The polar form is tested by shaking it and relaxing it again without symmetry, in one cell. A reversal is the same in every cell, on the polar form's lattice. Its path is a climbing-image elastic band without symmetry, by way of the lowest of several forms that lie midway between the polarities. Any other of those that lies under that band's top gets a band too, and the lowest top, to within 1%, is the barrier. It's tested for a lower way beside it, by its curvatures or, if it's a midway form, by a shake. HSE06's barrier is only the highest of its energies at the summits and wells of r²SCAN+rVV10's path, and not its own saddle's. Real layers switch by nuclei and moving walls, so the barrier gives no coercive field or Curie temperature. The FFT grids are set by hand, so that compared runs share them, and VASP warns wherever one is under its accurate size.", "definitions": "The layer has two puckered planes, in a rectangular cell of 4 atoms. Its polar shift is the metals' along x (armchair), against the chalcogens that they face across the layer. The polarisation is the dipole per area, from Berry phases on the straight way from no shift, and the effective charge is a metal's share of that dipole over the shift. The barrier is the top of the path over the polar form, with that form's lattice held.", "known_errors": ["Against measurements, r²SCAN+rVV10's mean absolute error, as a share of their mean, is 0.4% for lattice constants (16 values; 8% in changes between like cases, with 15 of 16 the right way; mark met); 21% for polar displacements in the types of NbOI₂ and CuInP₂S₆ (8 values, mostly too low; 33% in changes between like cases, with 5 of 5 the right way; mark missed); 5% for the metals' pairing in NbOI₂'s type (3 values, mostly too high; 16% in changes between like cases, with 3 of 3 the right way; mark met); and it's right on whether one cell is polar, antipolar or centred for 17 of 17 compounds (mark met). The marks are our own, and were set beforehand. Nearly all those measurements are of bulk crystals, and some at room temperature. They don't include the lattices of SnS, SnSe, GeS or GeSe, on which the methods differ far more.", "Polarisations and barriers weren't checked against measurements. In an early sample of these monolayers, r²SCAN+rVV10's barriers differ from the RPA's by 4.6% (4 cases, mostly above, and 8% at worst). A barrier depends steeply on the lattice. Repeats with other shakes and four times the search found no lower form, and moved the relaxed barriers by up to 0.2 meV a cell in SnS, GeSe and In₂Se₃, and 2.5 meV (0.9%) in CuInP₂S₆.", "In an early sample, Quantum ESPRESSO differs from VASP by 0.1% (2 cases, mostly below, and 0.8% at worst) in the polarisation, and 3.0% (2 cases, and 47% at worst) in the barrier. Each such percentage is the sum of the differences' sizes over the sum of the values'. A later case can differ by more than the sample's worst.", "Band edges and gaps weren't checked against measurements. These methods' gaps, HSE06's included, are usually under a free layer's quasiparticle gap."], "doubts": ["Some of these results are doubtful; see the notes after them."], "verdict": {"r²SCAN+rVV10": "The polar form is a local minimum.", "r²SCAN": "The polar form is a local minimum.", "PBEsol": "The polar form is a local minimum.", "LDA": "The polar form is a local minimum.", "methods_agree_on_whether_it_has_a_stable_polar_form": "yes"}, "form_relaxed_from_a_polar_start": {"r²SCAN+rVV10": {"lattice_A": [4.504, 3.464], "thickness_A": 2.63, "polar_shift_A": 0.634}, "r²SCAN": {"lattice_A": [4.596, 3.465], "thickness_A": 2.62, "polar_shift_A": 0.682}, "PBEsol": {"lattice_A": [3.951, 3.661], "thickness_A": 2.42, "polar_shift_A": 0.288}, "LDA": {"lattice_A": [3.885, 3.641], "thickness_A": 2.41, "polar_shift_A": 0.262}, "r²SCAN+rVV10_bonds_A": ["Ge: 2 S at 2.39, 1 S at 2.41, 2 S at 3.38"], "tension_along_x_and_y_N_per_m": {"r²SCAN+rVV10": [-0.89, -1.64], "r²SCAN": [-0.79, -1.54], "PBEsol": [-1.26, -1.89], "LDA": [-1.45, -2.05]}, "polarisation_pC_per_m": {"r²SCAN+rVV10": 560.0, "r²SCAN": 570.0, "PBEsol": 350.0, "LDA": 340.0, "HSE06": 557.0}, "effective_charge_e": {"r²SCAN+rVV10": 4.3, "r²SCAN": 4.2, "PBEsol": 5.5, "LDA": 5.7, "HSE06": 4.3}, "gap_eV": {"r²SCAN+rVV10": 1.762, "r²SCAN": 1.871, "PBEsol": 0.901, "PBEsol with spin–orbit coupling": 0.864, "LDA": 0.833, "HSE06": 2.24}, "valence_and_conduction_edges_against_the_vacuum_above_eV": {"r²SCAN+rVV10": [-5.258, -3.496], "r²SCAN": [-5.303, -3.432], "PBEsol": [-4.264, -3.363], "PBEsol with spin–orbit coupling": [-4.264, -3.399], "LDA": [-4.332, -3.499], "HSE06": [-5.475, -3.235]}, "their_places": {"r²SCAN+rVV10": ["Γ", "Γ"], "PBEsol with spin–orbit coupling": ["0.80 of the way from Γ to X", "0.82 of the way from Γ to Y"], "HSE06": ["Γ", "Γ"]}}, "other_forms'_energies_on_that_lattice_meV_per_cell": {"with no polar shift": {"r²SCAN+rVV10": 776.75, "r²SCAN": 913.4, "PBEsol": 61.13, "LDA": 47.59, "HSE06": 735.14}, "with the shift turned along y": {"r²SCAN+rVV10": 773.01, "r²SCAN": 900.72, "PBEsol": 60.68, "LDA": 46.89}, "with the cell's two metals shifted opposite ways": {"r²SCAN+rVV10": 253.23, "r²SCAN": 258.85, "PBEsol": "relaxes to no shift", "LDA": "relaxes to no shift"}, "relaxed from a start with the two planes slid opposite ways, and the metals close together between the chalcogens": {"r²SCAN+rVV10": 70.72, "r²SCAN": 93.69, "PBEsol": 85.93, "LDA": 130.09}}, "reversal_with_the_lattice_held": {"barrier_meV_per_cell": {"r²SCAN+rVV10": 548.4, "r²SCAN": 629.84, "PBEsol": 60.68, "LDA": 46.89, "HSE06": 518.39}, "methods_agree_that_the_top_is_above_the_polar_form": "yes", "route": {"r²SCAN+rVV10": "By the form with the cell's two metals shifted opposite ways, with a top on each side of that.", "r²SCAN": "By the form with the cell's two metals shifted opposite ways, with a top on each side of that.", "PBEsol": "By the form with the shift turned along y, which is its top to within 0.5 meV.", "LDA": "By the form with the shift turned along y, which is its top to within 0.5 meV."}, "r²SCAN+rVV10_path": {"note": "The second half is the first one's image.", "distance_over_all_atoms_A": [0.0, 0.19, 0.4, 0.64, 0.98, 1.35], "energy_meV_per_cell": [0.0, 66.7, 345.8, 548.4, 307.9, 253.2], "polar_shift_A": [0.63, 0.56, 0.4, 0.23, 0.03, 0.0], "bonds_at_the_top_A": ["Ge: 1 S at 2.33, 1 S at 2.66, 1 S at 2.77, 1 S at 2.93, 1 S at 3.04", "Ge: 1 S at 2.36, 1 S at 2.44, 1 S at 2.45, 2 S at 3.28"], "largest_force_left_at_the_top_eV_per_A": 0.019}}, "r²SCAN+rVV10_structure_relaxed_from_a_polar_start": {"cell_A": [[4.504, 0.0, 0.0], [0.0, 3.4642, 0.0], [0.0, 0.0, 17.0]], "fractional_positions": {"Ge": "0.1159 0.0000 0.5773; 0.6159 0.5000 0.4227", "S": "0.4750 0.5000 0.5595; 0.9750 0.0000 0.4405"}}, "notes_on_the_results": {"doubts": ["In r²SCAN+rVV10 and r²SCAN the gap closes with no polar shift or at the top, so those energies depend more on the k-mesh.", "In PBEsol and LDA the form with slid planes has little or no gap, so its energy depends more on the k-mesh."]}, "run_times": ["r²SCAN+rVV10 relaxation in VASP (4 atoms): 582 s on 32 vCPUs (AMD EPYC).", "r²SCAN+rVV10 relaxation in VASP, 8 runs (4 atoms): 236 to 784 s each on 16 vCPUs (AMD EPYC, Intel Xeon).", "r²SCAN+rVV10 single point and bands in VASP (4 atoms): 173 s on 32 vCPUs (AMD EPYC).", "r²SCAN+rVV10 elastic band in VASP, 3 runs (4 atoms): 652 to 1,980 s each on 32 vCPUs (AMD EPYC).", "r²SCAN+rVV10 Berry phases in VASP (4 atoms): 498 s on 32 vCPUs (AMD EPYC).", "r²SCAN relaxation in VASP, 8 runs (4 atoms): 320 to 818 s each on 16 vCPUs (AMD EPYC, Intel Xeon).", "r²SCAN single point and bands in VASP (4 atoms): 106 s on 32 vCPUs (AMD EPYC).", "r²SCAN elastic band in VASP (4 atoms): 2,035 s on 32 vCPUs (AMD EPYC).", "r²SCAN Berry phases in VASP (4 atoms): 371 s on 32 vCPUs (AMD EPYC).", "PBEsol relaxation in VASP, 6 runs (4 atoms): 109 to 780 s each on 8 vCPUs (AMD EPYC, Intel Xeon).", "PBEsol single point and bands in VASP (4 atoms): 75 s on 16 vCPUs (Intel Xeon).", "PBEsol single point and bands with spin–orbit coupling in VASP (4 atoms): 459 s on 32 vCPUs (AMD EPYC).", "PBEsol relaxation in VASP, 2 runs (4 atoms): 185 to 450 s each on 16 vCPUs (AMD EPYC).", "PBEsol elastic band in VASP (4 atoms): 381 s on 32 vCPUs (Intel Xeon).", "PBEsol Berry phases in VASP (4 atoms): 275 s on 16 vCPUs (AMD EPYC).", "LDA relaxation in VASP, 6 runs (4 atoms): 120 to 824 s each on 8 vCPUs (AMD EPYC, Intel Xeon).", "LDA single point and bands in VASP (4 atoms): 142 s on 16 vCPUs (AMD EPYC).", "LDA relaxation in VASP, 2 runs (4 atoms): 203 to 360 s each on 16 vCPUs (AMD EPYC).", "LDA elastic band in VASP (4 atoms): 631 s on 32 vCPUs (AMD EPYC).", "LDA Berry phases in VASP (4 atoms): 179 s on 16 vCPUs (AMD EPYC).", "HSE06 single point in VASP, 4 runs (4 atoms): 445 to 892 s each on 32 vCPUs (AMD EPYC).", "r²SCAN+rVV10 single points with spin in VASP, 2 runs (4 atoms): 421 to 732 s each on 16 vCPUs (AMD EPYC).", "HSE06 Berry phases in VASP (4 atoms): 917 s on 16 vCPUs (AMD EPYC)."]}